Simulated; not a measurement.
{"kind": "a ferroelectric domain wall's energy and its barrier to moving", "material": "HfO₂", "phase": "the polar orthorhombic phase (Pca2₁), with its long axis a, its polar and spacer layers of oxygen stacked along b, and its polar axis c. Its non-polar parent is taken as the cubic fluorite", "condition": "a bulk crystal strained across its polar axis, by +2% in both directions, with c relaxed, as in a film", "wall": "180° wall on (010), with the tetragonal pattern kept and the polar layers in register", "domains": "B is A under the operation (−a,b,−c) about a cation's site of the cubic fluorite. The tetragonal pattern is the oxygen columns' alternating shift along a.", "route": "As the wall moves, each oxygen stays within its own tetrahedron of cations.", "method": "Plane-wave PAW DFT at 0 K, with no applied field and no zero-point energy, in our DFT code, whose builds are named with the runs below. The main method is r²SCAN+rVV10, on whose forces the structures were relaxed. The periodic cell has 132 sites and two walls, and is 56 Å long. Its first two vectors are the single domain's, and its third was free, under that domain's own stress, so that the energies are enthalpies. The two domains were joined at a plane and relaxed, from 1 start. The learned potential PET-MAD then relaxed 15 shaken or shifted copies of one wall, and DFT tried 1 of the other forms that it found. The step is a climbing elastic band of 9 images, on which one wall moves by 5.12 Å to its next like place, everywhere at once. PET-MAD relaxed 6 starting paths, and DFT 1 of them, with steps that the potential proposed. For those starts and steps, a rough term for long-range electric fields was added to the potential. All that was done again in r²SCAN and PBEsol, each from its own relaxed crystal. The values in LDA and HSE06 are single points on the main method's structures, stretched to each one's own lattice, which tend to agree better than separate relaxations would. At this wall the LDA can favour the form halfway through a step, where it usually has no point. So its barriers, which count from a band's ends, can lie far under its highest climbs, as they did by 21 to 69% in three alloys that are rich in Zr. Our DFT code's energies are on a 4×4×1 k-mesh through Γ, where the relaxations had it shifted, at a cutoff of 540 eV (510 in HSE06). Its search for lower electronic states was on for each of those points, which were closed shells, without spin. A real wall moves far more easily, by small nuclei and with the help of heat.", "numerical_checks": "In a few early wurtzites and PbTiO₃, VASP's wall energies and barriers on the same structures lay within 3% of these. In 19 walls a search three times as wide changed no energy by over 0.1%, and lowered no barrier by over 3.4 mJ/m² (7%). In short cells of 17 wurtzites and PbTiO₃ the RPA's wall energies lay 3 to 14% over r²SCAN's, and its barriers within 9%. In AgI, CuI and CuBr its energies were 25 to 290% higher, and its barriers up to 41%. In nine fluorites its energies lay within 3%, but for the Pbca wall's, which were about 10 mJ/m² (35 to 71%) lower, and its barriers were up to 54% higher. In longer cells GaN's values moved by under 1%, and the energy and barrier of PbTiO₃'s 90° wall by 1.5 and 11%.", "series": ["The 180° wall on (010), with the tetragonal pattern kept and the polar layers in register, moving so that each oxygen stays within its own tetrahedron of cations, in bulk HfO₂ that is strained across its polar axis, changing the biaxial strain"], "lab_check": "No measured wall energy, barrier or binding energy was found for HfO₂ or ZrO₂, so these values are unchecked. Of the first twelve 180° walls calculated in Hf₀.₅Zr₀.₅O₂, the main method's lowest is the one that is locally Pbca, which is the one that has been imaged (PMC8814215). That is a weak test, since earlier calculations agree. A preprint's line scans find more La at two of HfO₂'s walls than in the domains (arXiv:2603.15041), and our mark, set beforehand, was that La paired with a vacancy binds by over 0.05 eV at more than half of the walls. It does so at four of the six that were calculated, one of them by only 0.07 eV, and the other two give no binding, since the vacancy hops. That too is weak, as it tests only a sign, and our rule for telling a hop was settled after those runs.", "wall_energy_mJ_per_m2": {"r²SCAN+rVV10": 275.4, "r²SCAN": 227.3, "PBEsol": 246.8, "LDA": 316.5, "HSE06": 207.6}, "barrier_to_one_step_mJ_per_m2": {"r²SCAN+rVV10": 145.4, "r²SCAN": 149.3, "PBEsol": 161.1, "LDA": 142.7, "HSE06": 155.6}, "agreement": "The methods agree on the sign of the wall's energy, and span 34% of the largest value. The methods agree on the sign of the barrier, and span 11% of the largest value.", "frame": "The wall lies in the xy plane, with the domain A above it and B below, and a step moves it upwards, so that B grows. From the non-polar parent, A's cations are shifted against its anions towards +x, and B's towards −x, and at a 90° wall both towards +z as well. A row is a line of atoms along x.", "in_r²SCAN+rVV10": {"single_domain": {"lattice_Å": {"a": 5.336, "b": 5.118, "c": 4.986}, "tensile_stress_GPa": {"a": 8.5, "b": 9.2, "c": 0.0}, "change_of_polarisation_as_the_wall_passes_by_Berry_phases_µC_per_cm2": 93.4}, "expansion_across_the_wall_pm": 16, "offset_of_A's_cation_lattice_from_B's_along_x_and_y_pm": [-17, 42], "rows_across_the_wall": {"columns": "element, height above the wall (Å), shift along x (Å) from the middle of its four cations in the cubic parent", "rows": ["O -7.7 0.532", "O -7.7 0.535", "O -5.1 -0.008", "O -5.1 -0.001", "O -2.6 0.450", "O -2.6 0.492", "O 0.0 0.000", "O 0.0 0.000", "O 2.6 -0.450", "O 2.6 -0.492", "O 5.1 0.008", "O 5.1 0.001", "O 7.7 -0.532", "O 7.7 -0.535"]}, "bonds_and_charges": {"about": "An ion's neighbours are the counter-ions within 1.27 times the mean of its three shortest bonds.", "in_a_domain": {"O": {"least_and_most_Bader_charge": [-1.37, -1.36]}, "Hf": {"ions_by_number_of_neighbours": {"7": 4}, "shortest_mean_longest_bond_Å": [2.045, 2.163, 2.3], "least_and_most_Bader_charge": [2.74, 2.74]}}, "within_2.9_Å_of_the_wall": {"O": {"least_and_most_Bader_charge": [-1.37, -1.35]}, "Hf": {"ions_by_number_of_neighbours": {"6": 2, "7": 2}, "shortest_mean_longest_bond_Å": [2.013, 2.141, 2.396], "least_and_most_Bader_charge": [2.72, 2.74]}}, "the_same_at_the_top_of_the_step": {"Hf": {"ions_by_number_of_neighbours": {"7": 3, "8": 1}, "shortest_mean_longest_bond_Å": [2.023, 2.207, 2.585], "least_and_most_Bader_charge": [2.73, 2.73]}, "O": {"least_and_most_Bader_charge": [-1.38, -1.35]}}}, "step": {"wall's_area_in_the_cell_Å2": 26.6, "images'_energies_meV": [0, 14, 58, 153, 241, 153, 241, 149, 60, 14, 0], "share_of_the_step's_dipole_by_formal_charges": [0.0, 0.03, 0.09, 0.2, 0.37, 0.5, 0.64, 0.8, 0.91, 0.96, 1.0], "furthest_move": "O, by 1.37 Å", "order": "The cell's 2 moving rows go together.", "field_that_would_tilt_every_image_below_the_start_to_first_order_MV_per_cm": 9.8}}, "in_r²SCAN": {"lattice_Å": {"a": 5.351, "b": 5.131, "c": 5.005}, "tensile_stress_GPa": {"a": 7.7, "b": 9.0, "c": 0.0}, "change_of_polarisation_as_the_wall_passes_by_Berry_phases_µC_per_cm2": 87.5}, "in_PBEsol": {"lattice_Å": {"a": 5.333, "b": 5.118, "c": 4.983}, "tensile_stress_GPa": {"a": 8.1, "b": 8.8, "c": 0.0}, "change_of_polarisation_as_the_wall_passes_by_Berry_phases_µC_per_cm2": 94.2}, "band_edges": {"about": "On the k-mesh, with the potentials lined up in the middles of the domains.", "r²SCAN+rVV10": {"gap_of_a_single_domain_eV": 4.979, "gap_of_the_cell_with_walls_eV": 4.943, "shifts_of_its_valence_and_conduction_edges_eV": [0.03, 0.0]}, "HSE06": {"gap_of_a_single_domain_eV": 6.106, "gap_of_the_cell_with_walls_eV": 6.072, "shifts_of_its_valence_and_conduction_edges_eV": [0.04, 0.01]}}, "structure_in_r²SCAN+rVV10": {"about": "The atoms within 5.5 Å of the plane where the domains were joined, in Å.", "cell": [[4.986, 0.0, 0.0], [0.0, 5.336, 0.0], [0.0, 0.838, 56.619]], "atoms": ["O 1.329 1.006 -5.363", "O 3.828 1.286 -5.344", "O 1.335 3.663 -5.032", "O 3.836 3.952 -5.010", "Hf 0.095 2.324 -3.952", "Hf 2.578 -0.021 -4.011", "O 1.822 1.689 -2.922", "O 4.294 0.551 -2.931", "O 1.849 4.323 -2.380", "O 4.350 3.147 -2.247", "Hf 0.213 -0.329 -1.363", "Hf 2.560 2.633 -1.207", "O 1.328 1.010 -0.287", "O 3.672 1.696 0.302", "O 1.269 3.670 0.063", "O 3.732 4.371 -0.048", "Hf -0.199 3.035 1.378", "Hf 2.440 0.073 1.222", "O 0.706 2.154 2.946", "O 3.178 1.016 2.937", "O 0.650 4.894 2.261", "O 3.151 3.718 2.394", "Hf -0.081 0.382 3.967", "Hf 2.422 2.726 4.026", "O 1.172 1.419 5.358", "O 3.671 1.700 5.378", "O 1.164 4.089 5.024", "O 3.665 4.378 5.046"]}, "run_times": ["r²SCAN+rVV10 relaxation of the unit cell in our DFT code, with starts or steps proposed by the learned potential PET-MAD, and its Berry phases, 2 runs (12 atoms): 73 to 108 s each on 8 vCPUs (AMD EPYC).", "r²SCAN+rVV10 relaxations and elastic bands of a clean wall in our DFT code, with starts or steps proposed by the learned potential PET-MAD and a rough term for long-range fields (132 atoms): 5,934 s on 16 vCPUs (AMD EPYC).", "r²SCAN+rVV10 single points in our DFT code, with a search for lower electronic states (132 atoms): 1,371 s on 16 vCPUs (AMD EPYC).", "LDA relaxation of the unit cell in our DFT code, with starts or steps proposed by the learned potential PET-MAD, and its Berry phases, 2 runs (12 atoms): 55 to 107 s each on 8 vCPUs (AMD EPYC).", "LDA single points in our DFT code, with a search for lower electronic states (132 atoms): 433 s on 16 vCPUs (Intel Xeon).", "HSE06 relaxation of the unit cell in our DFT code, with starts or steps proposed by the learned potential PET-MAD, 2 runs (12 atoms): 63 to 89 s each on 8 vCPUs (AMD EPYC).", "HSE06 single points in our DFT code, with a search for lower electronic states (132 atoms): 167 s on one H200.", "r²SCAN relaxation of the unit cell in our DFT code, with starts or steps proposed by the learned potential PET-MAD, and its Berry phases, 2 runs (12 atoms): 61 to 75 s each on 8 vCPUs (AMD EPYC).", "r²SCAN relaxations and elastic bands of a clean wall in our DFT code, with starts or steps proposed by the learned potential PET-MAD and a rough term for long-range fields (132 atoms): 7,240 s on 16 vCPUs (AMD EPYC).", "r²SCAN single points in our DFT code, with a search for lower electronic states (132 atoms): 1,286 s on 16 vCPUs (AMD EPYC).", "PBEsol relaxation of the unit cell in our DFT code, with starts or steps proposed by the learned potential PET-MAD, and its Berry phases, 2 runs (12 atoms): 63 to 92 s each on 8 vCPUs (AMD EPYC).", "PBEsol relaxations and elastic bands of a clean wall in our DFT code, with starts or steps proposed by the learned potential PET-MAD and a rough term for long-range fields (132 atoms): 3,342 s on 16 vCPUs (AMD EPYC).", "PBEsol single points in our DFT code, with a search for lower electronic states (132 atoms): 330 s on 16 vCPUs (AMD EPYC)."]}